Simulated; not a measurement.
{"formula": "LaCoTcO6", "space_group": "P312", "property": "magnetic ground state among collinear orders", "method": {"name": "r²SCAN+U (U = 2.3 eV on Co)", "program": "dft", "known_error": "On oxides and halides with a U in our tests, it told rightly whether a magnet has a net moment or is an antiferromagnet in 158 of 184, missed measured ordered moments by 0.3 μB on average, and gave an order to 10 of 11 that really have none. Its competing phases and elements may have used any of our builds. Put on one zero, their energies agreed within 0.13 meV per atom in nine of ten, but about one magnetic run in fifty ended in another state."}, "notes": ["The moments are spins alone, and a site's is that within a sphere whose radius is about 0.4 of its atom's shortest bond. That holds only a third to three quarters of a 4d or 5d ion's spin."], "caution": "Some of these results are doubtful; see the notes after them.", "structure": {"cell": {"a": 5.052, "c": 5.131}, "sites": [["La", "1a", 0, 0, 0], ["Co", "1d", "1/3", "2/3", 0.5], ["Tc", "1f", "2/3", "1/3", 0.5], ["O", "6l", 0.0029, 0.3832, 0.7064]], "relaxed_in": "r²SCAN+U (U = 2.3 eV on Co)", "starting_structure": "a calculated one from the Alexandria database"}, "values": {"magnetic_order": "antiferromagnetic", "kind_of_order_is_decided_in_this_method": true, "net_moment_μB_per_formula_unit": 0.0, "site_moments_μB": {"Tc": [0.55, -0.55]}, "list_of_orders": [{"order": "the ground state's order (spins opposed in 2/3 of the Tc–Tc pairs at 5.05 Å and all at 5.13 Å)", "energy_meV_per_magnetic_atom": -7.7}, {"order": "spins opposed in 2/3 of the Tc–Tc pairs at 5.05 Å and half at 5.13 Å", "energy_meV_per_magnetic_atom": -5.6}, {"order": "spins opposed in none of the Tc–Tc pairs at 5.05 Å and all at 5.13 Å", "energy_meV_per_magnetic_atom": -4.1}, {"order": "spins opposed in 2/3 of the Tc–Tc pairs at 5.05 Å and none at 5.13 Å", "energy_meV_per_magnetic_atom": -3.5}, {"order": "parallel spins", "energy_meV_per_magnetic_atom": 0}]}, "ground_state": {"method": "r²SCAN+U", "program": "dft", "energy_above_hull_meV_per_atom": 79}, "notes_on_the_results": {"notes": ["By their coarse meshes of k-points, the list's energies can be several meV off.", "Spins are opposed in 2/3 of the Tc–Tc pairs at 5.05 Å and in all at 5.13 Å. The spins form alternating (101) layers, 3.3 Å apart.", "This is the lowest state found from 11 collinear starts. The list's distances and energies, per Tc, are from rougher runs with fewer k-points, on the structure relaxed from parallel spins. With the full k-points, and relaxed only where that promised a gain, this state lies 7.8 meV per Tc below parallel spins. Relaxing this order promised next to no gain, so its structure is the one to which the parallel start relaxed. The list leaves out the state without moments, which lies at +285.", "A run that starts from free atoms' orbitals, with high parallel spins, ends instead in a metal with moments of 1.9 μB. That lies 82 meV per atom above the lowest state that a search of the orbitals finds, with both on a starting guess that a learned potential had relaxed and DFT hadn't.", "The crystal has moments on Tc, which has no U, and in our tests on such compounds the gap in r²SCAN+U was typically a third of HSE06's."]}}